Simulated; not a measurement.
{"series": "Responses to fields and strains: Al0.75Sc0.25N with 1 X on cation sites and 1 Si on cation sites, in a cell of 48 formula units, stress-free", "what_changes": "the element X", "about": "These values are gathered from the members' own records, and the series may have further members that aren't given here. A pair of members is compared in the methods that have both. The methods disagree on it if two put it in opposite orders, each by more than any stated margin, and it's otherwise too close to tell if one is within that margin. Signs are counted likewise. A percentage is null where the mean size is within the margin. Agreement between methods doesn't show that they're right.", "quantities": [{"quantity": "the wurtzite phase's static permittivity along c", "methods_and_checks": ["DFT, for one domain at 0 K, from structures that the learned potential PET-MAD proposed. Each functional has its own relaxations. Against measurements, the static permittivity of stress-free cells in r²SCAN+rVV10 had errors of −35 to +15% (9 values) in AlN and its alloys."], "members": [{"member": "Mg", "r²SCAN+rVV10": 11.92, "r²SCAN": 11.94, "PBEsol": 12.75, "LDA": 12.52, "HSE06": 11.8}, {"member": "Ca", "r²SCAN+rVV10": 12.03, "r²SCAN": 12.06, "PBEsol": 12.87, "LDA": 12.65, "HSE06": 11.91}, {"member": "Zn", "r²SCAN+rVV10": 11.96, "r²SCAN": 11.98, "PBEsol": 12.78, "LDA": 12.55, "HSE06": 11.84}], "agreement": {"margin": 0.05, "all methods": {"on_each_member's_sign": {"agree": 3, "disagree": 0}, "on_each_pair's_order": {"agree": 2, "disagree": 0, "too_close_to_tell": 1}}, "r²SCAN against r²SCAN+rVV10": {"on_each_member's_sign": {"agree": 3, "disagree": 0}, "on_each_pair's_order": {"agree": 2, "disagree": 0, "too_close_to_tell": 1}, "mean_difference": 0.0233, "mean_absolute_difference_as_percent_of_the_mean_size": 0.2, "mean_absolute_difference_in_changes_between_members_as_percent_of_their_mean_size": 9.1}, "PBEsol against r²SCAN+rVV10": {"on_each_member's_sign": {"agree": 3, "disagree": 0}, "on_each_pair's_order": {"agree": 2, "disagree": 0, "too_close_to_tell": 1}, "mean_difference": 0.83, "mean_absolute_difference_as_percent_of_the_mean_size": 6.9, "mean_absolute_difference_in_changes_between_members_as_percent_of_their_mean_size": 18.2}, "LDA against r²SCAN+rVV10": {"on_each_member's_sign": {"agree": 3, "disagree": 0}, "on_each_pair's_order": {"agree": 2, "disagree": 0, "too_close_to_tell": 1}, "mean_difference": 0.603, "mean_absolute_difference_as_percent_of_the_mean_size": 5.0, "mean_absolute_difference_in_changes_between_members_as_percent_of_their_mean_size": 27.3}, "HSE06 against r²SCAN+rVV10": {"on_each_member's_sign": {"agree": 3, "disagree": 0}, "on_each_pair's_order": {"agree": 2, "disagree": 0, "too_close_to_tell": 1}, "mean_difference": -0.12, "mean_absolute_difference_as_percent_of_the_mean_size": 1.0, "mean_absolute_difference_in_changes_between_members_as_percent_of_their_mean_size": 0.0}}}, {"quantity": "the wurtzite phase's e33, in C/m²", "methods_and_checks": ["DFT, for one domain at 0 K, from structures that the learned potential PET-MAD proposed. Each functional has its own relaxations. Against measurements, the constants e of stress-free cells in r²SCAN+rVV10 had errors of −13 to +24% (14 values) in AlN and its alloys."], "members": [{"member": "Mg", "r²SCAN+rVV10": 2.17, "r²SCAN": 2.1, "PBEsol": 2.28, "LDA": 2.41, "HSE06": 2.19}, {"member": "Ca", "r²SCAN+rVV10": 2.15, "r²SCAN": 2.08, "PBEsol": 2.26, "LDA": 2.38, "HSE06": 2.16}, {"member": "Zn", "r²SCAN+rVV10": 2.14, "r²SCAN": 2.07, "PBEsol": 2.25, "LDA": 2.37, "HSE06": 2.16}], "agreement": {"margin": 0.015, "all methods": {"on_each_member's_sign": {"agree": 3, "disagree": 0}, "on_each_pair's_order": {"agree": 2, "disagree": 0, "too_close_to_tell": 1}}, "r²SCAN against r²SCAN+rVV10": {"on_each_member's_sign": {"agree": 3, "disagree": 0}, "on_each_pair's_order": {"agree": 2, "disagree": 0, "too_close_to_tell": 1}, "mean_difference": -0.07, "mean_absolute_difference_as_percent_of_the_mean_size": 3.3, "mean_absolute_difference_in_changes_between_members_as_percent_of_their_mean_size": 0.0}, "PBEsol against r²SCAN+rVV10": {"on_each_member's_sign": {"agree": 3, "disagree": 0}, "on_each_pair's_order": {"agree": 2, "disagree": 0, "too_close_to_tell": 1}, "mean_difference": 0.11, "mean_absolute_difference_as_percent_of_the_mean_size": 5.1, "mean_absolute_difference_in_changes_between_members_as_percent_of_their_mean_size": 0.0}, "LDA against r²SCAN+rVV10": {"on_each_member's_sign": {"agree": 3, "disagree": 0}, "on_each_pair's_order": {"agree": 2, "disagree": 0, "too_close_to_tell": 1}, "mean_difference": 0.233, "mean_absolute_difference_as_percent_of_the_mean_size": 10.8, "mean_absolute_difference_in_changes_between_members_as_percent_of_their_mean_size": 33.3}, "HSE06 against r²SCAN+rVV10": {"on_each_member's_sign": {"agree": 3, "disagree": 0}, "on_each_pair's_order": {"agree": 2, "disagree": 0, "too_close_to_tell": 1}, "mean_difference": 0.0167, "mean_absolute_difference_as_percent_of_the_mean_size": 0.8, "mean_absolute_difference_in_changes_between_members_as_percent_of_their_mean_size": 33.3}}}, {"quantity": "the wurtzite phase's d33 with its plane clamped, in pm/V", "methods_and_checks": ["DFT, for one domain at 0 K, from structures that the learned potential PET-MAD proposed. Each functional has its own relaxations. Against measurements, the constants d of stress-free cells in r²SCAN+rVV10 had errors of −22 to +28% (9 values) in AlN and its alloys."], "members": [{"member": "Mg", "r²SCAN+rVV10": 8.64, "r²SCAN": 8.27, "PBEsol": 10.05, "LDA": 10.3, "HSE06": 8.75}, {"member": "Ca", "r²SCAN+rVV10": 8.54, "r²SCAN": 8.22, "PBEsol": 9.94, "LDA": 10.17, "HSE06": 8.65}, {"member": "Zn", "r²SCAN+rVV10": 8.4, "r²SCAN": 8.04, "PBEsol": 9.73, "LDA": 9.96, "HSE06": 8.51}], "agreement": {"margin": 0.05, "all methods": {"on_each_member's_sign": {"agree": 3, "disagree": 0}, "on_each_pair's_order": {"agree": 2, "disagree": 0, "too_close_to_tell": 1}}, "r²SCAN against r²SCAN+rVV10": {"on_each_member's_sign": {"agree": 3, "disagree": 0}, "on_each_pair's_order": {"agree": 2, "disagree": 0, "too_close_to_tell": 1}, "mean_difference": -0.35, "mean_absolute_difference_as_percent_of_the_mean_size": 4.1, "mean_absolute_difference_in_changes_between_members_as_percent_of_their_mean_size": 20.8}, "PBEsol against r²SCAN+rVV10": {"on_each_member's_sign": {"agree": 3, "disagree": 0}, "on_each_pair's_order": {"agree": 3, "disagree": 0}, "mean_difference": 1.38, "mean_absolute_difference_as_percent_of_the_mean_size": 16.2, "mean_absolute_difference_in_changes_between_members_as_percent_of_their_mean_size": 33.3}, "LDA against r²SCAN+rVV10": {"on_each_member's_sign": {"agree": 3, "disagree": 0}, "on_each_pair's_order": {"agree": 3, "disagree": 0}, "mean_difference": 1.62, "mean_absolute_difference_as_percent_of_the_mean_size": 19.0, "mean_absolute_difference_in_changes_between_members_as_percent_of_their_mean_size": 41.7}, "HSE06 against r²SCAN+rVV10": {"on_each_member's_sign": {"agree": 3, "disagree": 0}, "on_each_pair's_order": {"agree": 3, "disagree": 0}, "mean_difference": 0.11, "mean_absolute_difference_as_percent_of_the_mean_size": 1.3, "mean_absolute_difference_in_changes_between_members_as_percent_of_their_mean_size": 0.0}}}, {"quantity": "the wurtzite phase's thickness coupling kt², in %", "methods_and_checks": ["DFT, for one domain at 0 K, from structures that the learned potential PET-MAD proposed. Each functional has its own relaxations. Against measurements, the coupling of stress-free cells in r²SCAN+rVV10 had errors of −4 to +94% (7 values) in AlN and its alloys."], "members": [{"member": "Mg", "r²SCAN+rVV10": 15.1, "r²SCAN": 14.1, "PBEsol": 16.9, "LDA": 18.3, "HSE06": 15.5}, {"member": "Ca", "r²SCAN+rVV10": 14.7, "r²SCAN": 13.8, "PBEsol": 16.5, "LDA": 17.8, "HSE06": 15.1}, {"member": "Zn", "r²SCAN+rVV10": 14.5, "r²SCAN": 13.6, "PBEsol": 16.2, "LDA": 17.5, "HSE06": 14.9}], "agreement": {"margin": 0.15, "all methods": {"on_each_member's_sign": {"agree": 3, "disagree": 0}, "on_each_pair's_order": {"agree": 3, "disagree": 0}}, "r²SCAN against r²SCAN+rVV10": {"on_each_member's_sign": {"agree": 3, "disagree": 0}, "on_each_pair's_order": {"agree": 3, "disagree": 0}, "mean_difference": -0.933, "mean_absolute_difference_as_percent_of_the_mean_size": 6.3, "mean_absolute_difference_in_changes_between_members_as_percent_of_their_mean_size": 16.7}, "PBEsol against r²SCAN+rVV10": {"on_each_member's_sign": {"agree": 3, "disagree": 0}, "on_each_pair's_order": {"agree": 3, "disagree": 0}, "mean_difference": 1.77, "mean_absolute_difference_as_percent_of_the_mean_size": 12.0, "mean_absolute_difference_in_changes_between_members_as_percent_of_their_mean_size": 16.7}, "LDA against r²SCAN+rVV10": {"on_each_member's_sign": {"agree": 3, "disagree": 0}, "on_each_pair's_order": {"agree": 3, "disagree": 0}, "mean_difference": 3.1, "mean_absolute_difference_as_percent_of_the_mean_size": 21.0, "mean_absolute_difference_in_changes_between_members_as_percent_of_their_mean_size": 33.3}, "HSE06 against r²SCAN+rVV10": {"on_each_member's_sign": {"agree": 3, "disagree": 0}, "on_each_pair's_order": {"agree": 3, "disagree": 0}, "mean_difference": 0.4, "mean_absolute_difference_as_percent_of_the_mean_size": 2.7, "mean_absolute_difference_in_changes_between_members_as_percent_of_their_mean_size": 0.0}}}, {"quantity": "the wurtzite phase's C33, in GPa", "methods_and_checks": ["DFT, for one domain at 0 K, from structures that the learned potential PET-MAD proposed. Each functional has its own relaxations. Against measurements, the stiffness of stress-free cells in r²SCAN+rVV10 had errors of −16 to +14% (19 values) in AlN and its alloys."], "members": [{"member": "Mg", "r²SCAN+rVV10": 252.0, "r²SCAN": 254.0, "PBEsol": 227.0, "LDA": 234.0, "HSE06": 250.0}, {"member": "Ca", "r²SCAN+rVV10": 252.0, "r²SCAN": 253.0, "PBEsol": 228.0, "LDA": 234.0, "HSE06": 250.0}, {"member": "Zn", "r²SCAN+rVV10": 255.0, "r²SCAN": 257.0, "PBEsol": 231.0, "LDA": 238.0, "HSE06": 254.0}], "agreement": {"margin": 1.5, "all methods": {"on_each_member's_sign": {"agree": 3, "disagree": 0}, "on_each_pair's_order": {"agree": 2, "disagree": 0, "too_close_to_tell": 1}}, "r²SCAN against r²SCAN+rVV10": {"on_each_member's_sign": {"agree": 3, "disagree": 0}, "on_each_pair's_order": {"agree": 2, "disagree": 0, "too_close_to_tell": 1}, "mean_difference": 1.67, "mean_absolute_difference_as_percent_of_the_mean_size": 0.7, "mean_absolute_difference_in_changes_between_members_as_percent_of_their_mean_size": 33.3}, "PBEsol against r²SCAN+rVV10": {"on_each_member's_sign": {"agree": 3, "disagree": 0}, "on_each_pair's_order": {"agree": 2, "disagree": 0, "too_close_to_tell": 1}, "mean_difference": -24.3, "mean_absolute_difference_as_percent_of_the_mean_size": 9.6, "mean_absolute_difference_in_changes_between_members_as_percent_of_their_mean_size": 33.3}, "LDA against r²SCAN+rVV10": {"on_each_member's_sign": {"agree": 3, "disagree": 0}, "on_each_pair's_order": {"agree": 2, "disagree": 0, "too_close_to_tell": 1}, "mean_difference": -17.7, "mean_absolute_difference_as_percent_of_the_mean_size": 7.0, "mean_absolute_difference_in_changes_between_members_as_percent_of_their_mean_size": 33.3}, "HSE06 against r²SCAN+rVV10": {"on_each_member's_sign": {"agree": 3, "disagree": 0}, "on_each_pair's_order": {"agree": 2, "disagree": 0, "too_close_to_tell": 1}, "mean_difference": -1.67, "mean_absolute_difference_as_percent_of_the_mean_size": 0.7, "mean_absolute_difference_in_changes_between_members_as_percent_of_their_mean_size": 33.3}}}]}